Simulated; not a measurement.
{"formula": "K4Al2Nb11O20F", "space_group": "I4/mmm", "property": "refractive index and optical absorption", "method": {"name": "r²SCAN by independent particles, moved to HSE06's gap, without excitons, local fields, phonons or spin–orbit coupling", "program": "dft", "known_error": "In our tests on 54 crystals with direct gaps over 1.2 eV, it missed the refractive index measured below the gap by 3% on average, while Abbe numbers were about a quarter too high, and absorption near the edge was often only half the measured."}, "notes": ["The onsets share the error of HSE06's gap. We have no test on such crystals, and in our tests on other compounds of early transition metals HSE06 was usually wider than the measured gap, mostly an edge of absorption, by 0.4 to 1.0 eV.", "Coordinates of k are in the reciprocal axes of the conventional cell."], "values": {"refractive_index_at_long_wavelengths": 2.99, "electronic_permittivity": 8.96, "refractive_index_at_589_nm": 2.82, "refractive_index_at_589_nm_by_polarisation": {"across c": 2.23, "along c": 3.76}, "birefringence_at_long_wavelengths": 0.036, "birefringence_at_589_nm": 1.525, "abbe_number": null, "onset_of_direct_absorption_at_1_per_μm_eV": 1.2, "onset_above_band_gap_eV": 0.07, "onset_of_direct_absorption_at_10_per_μm_eV": 1.34, "direct_absorption_at_589_nm_per_μm": 16, "efficiency_of_an_ideal_solar_cell_0.5_μm_thick_by_direct_absorption_percent": 30.7}, "structure": {"cell": {"a": 8.799, "c": 12.672}, "sites": [["K", "8i", 0.3082, 0, 0], ["Al", "4d", 0, 0.5, 0.25], ["Nb", "2b", 0, 0, 0.5], ["Nb", "4e", 0, 0, 0.1844], ["Nb", "16m", 0.1616, 0.1616, 0.3377], ["O", "8h", 0.3299, 0.3299, 0], ["O", "16m", 0.1655, 0.1655, 0.1748], ["O", "16n", 0, 0.339, 0.3342], ["F", "2a", 0, 0, 0]], "relaxed_in": "r²SCAN", "starting_structure": "a calculated one from the Materials Project"}, "ground_state": {"method": "r²SCAN", "program": "dft", "energy_above_hull_meV_per_atom": 0, "magnetic_order": "none"}, "notes_on_the_results": {"notes": ["Every transition is moved up by 0.41 eV, which makes the least direct gap 1.20 eV, as in HSE06. The band gap in HSE06 is 1.13 eV, and without phonons nothing is absorbed between the two.", "The transition across r²SCAN's least direct gap, at a point near k = (0.39, 0.28, 0), is weak: its Kane energy 2|p|²/m is 0.04 eV, as a mean over polarisations (0.00 across c and 0.13 along c). The first transition at that point whose mean Kane energy is 1 eV or more lies 2.57 eV higher.", "The polarisations' onsets lie close together: their spread, from where one reaches 1 per μm to where all do, is 0.05 eV.", "Up to 8 eV, the mean ε₂, smoothed by 0.1 eV, has 6 peaks, of which the lowest in energy and the most prominent are 4.6 at 1.4 eV, 10 at 2.5 eV, 6.5 at 3.4 eV and 6.3 at 6.4 eV.", "Light of 589 nm lies above the direct gap, so the index there is the real part of a complex one, which we haven't tested and which can change fast with the wavelength. The mean index doesn't rise from 656 nm to 486, where it is 3.24 and 3.11, so it has no Abbe number.", "Sunlight (AM1.5G) offers 43.3 mA/cm² above the band gap of 1.13 eV, of which a film 500 nm thick on a mirror, with no reflection at its front, absorbs 39.8 by direct transitions. With only the radiative loss of a perfect absorber with that gap, a film's efficiency would be 30.7%.", "The remaining notes are on the crystal's structure and ground state.", "At its size, the gap in r²SCAN is typically 20 to 40% too narrow, by our tests, and can be under half the real one."]}, "run_times": {"this_property": ["HSE06 single point with band energies (38 atoms, 3×3×3 k-mesh, bands at 6 k-points): 57 s on 16 vCPUs (AMD EPYC).", "HSE06 single point (38 atoms, 3×3×3 k-mesh): 37 s on 16 vCPUs (AMD EPYC).", "r²SCAN single point with independent-particle optics (38 atoms, 75 k-points, 319 bands, k·p interpolation between the k-points): 38 s on 16 vCPUs (AMD EPYC).", "r²SCAN single point with independent-particle optics (38 atoms, 75 k-points, 1 k-point for the optics, 103 empty bands): 22 s on 16 vCPUs (AMD EPYC).", "Together these used 41 vCPU-minutes."]}}